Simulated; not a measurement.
{"formula": "SrSnSe2", "space_group": "Cm", "property": "dielectric response", "method": {"name": "r²SCAN perturbation theory for the field, and r²SCAN+rVV10 finite displacements for the vibrations, at 0 K", "program": "dft", "known_error": "In our tests against measurements, in r²SCAN, electronic permittivities of main-group and closed-shell compounds were typically 4% too high (65 crystals)."}, "notes": ["In our tests on crystals that have gaps under 1.5 eV and no Pb or Bi, the electronic permittivity was up to 40% off.", "The indices and the reflectance, at normal incidence, hold well below the gap and above the vibrations, and the polarisability is by Clausius and Mossotti's relation. A single permittivity is a mean over directions, and the single index and the reflectance follow from the mean electronic permittivity. The principal indices are listed lowest first, and the birefringence is their spread.", "Tensors have x along a and y in the plane of a and b, and a Born tensor is that of the atom at its site's listed position, with a row for each direction of the field. An element's sites are numbered in the structure's order.", "The listed frequencies are harmonic, at Γ and transverse, with each degenerate set given once, and a negative one is imaginary. Stability away from Γ wasn't calculated.", "The values leave out spin–orbit coupling."], "caution": "Some of these results are doubtful; see the notes after them.", "values": {"static_permittivity": null, "electronic_permittivity": 12.0, "ionic_permittivity": null, "refractive_index": 3.47, "principal_refractive_indices": [3.153, 3.326, 3.883], "birefringence": 0.73, "reflectance_below_the_gap": 0.305, "electronic_polarisability_Å3_per_formula_unit": 22.1, "static_permittivity_tensor": null, "electronic_permittivity_tensor": [[11.1, 0, 0.1], [0, 15.1, 0], [0.1, 0, 9.95]], "born_charges_e": [{"site": "Sr", "mean": 2.2, "tensor": [[2.24, 0, -0.04], [0, 2.15, 0], [-0.04, 0, 2.2]]}, {"site": "Sn", "mean": 4.05, "tensor": [[3.89, 0, 0.22], [0, 4.77, 0], [0.18, 0, 3.47]]}, {"site": "Se1", "mean": -3.6, "tensor": [[-4.15, 0, -0.05], [0, -4.94, 0], [-0.09, 0, -1.7]]}, {"site": "Se2", "mean": -2.65, "tensor": [[-1.98, 0, -0.12], [0, -1.98, 0], [-0.05, 0, -3.97]]}], "infrared_active_frequencies_cm-1": [-29, 54, 55, 83, 102, 116, 153, 161, 162], "permittivity_that_each_adds": null, "other_optical_frequencies_cm-1": [], "highest_polar_longitudinal_frequency_cm-1": 189}, "structure": {"cell": {"a": 6.189, "b": 6.137, "c": 6.192, "beta": 89.62}, "sites": [["Sr", "2a", 0, 0, 0], ["Sn", "2a", 0.4827, 0, 0.5201], ["Se", "2a", 0.0305, 0, 0.5023], ["Se", "2a", 0.4986, 0, 0.9703]], "relaxed_in": "r²SCAN+rVV10", "starting_structure": "a calculated one from the Alexandria database"}, "ground_state": {"method": "r²SCAN+rVV10", "program": "dft", "energy_above_hull_meV_per_atom": 18, "magnetic_order": "none"}, "notes_on_the_results": {"notes": ["The least direct gap is only 0.55 eV in r²SCAN+rVV10, whose gaps are usually too narrow, so the electronic permittivity and the figures that grow with it may be too large. In our tests r²SCAN's ε∞ was 7% above measurement in GaAs, but 29% in Cu₂O, whose band edge has d states.", "The static permittivity is too unsure to count as a result. A vibration at Γ is imaginary, at 29i cm⁻¹, so in r²SCAN+rVV10 the crystal would distort, unless zero-point motion or heat holds it. The ions' response holds only at a minimum. Moving the atoms along the vibration at 29i cm⁻¹ would lower the space group to P1. From the electrons and the real vibrations alone, the static permittivity would be 16.9 along b, and from 21.2 to 27.0 in the plane of a and c, with a mean of 21.7. That leaves out a polar vibration that came out imaginary or at zero, so a real crystal's value may be far higher for a field along that vibration's dipole.", "The lowest optical vibration's kinetic energy is 64% Se and 36% Sn, and the highest one's 56% Se and 44% Sr.", "By site, the lowest vibration's kinetic energy is 64% Se1 and 36% Sn.", "The remaining notes are on the crystal's structure and ground state.", "At its size, the gap in r²SCAN+rVV10 is typically 20 to 40% too narrow, by our tests, and can be under half the real one."]}, "run_times": {"this_property": ["r²SCAN+rVV10 finite-difference Γ-point phonons with their ground state, 2 runs (4 atoms): 42 s (300 k-points) and 2.8 min (1,280 k-points) on 16 vCPUs (AMD EPYC).", "r²SCAN DFPT permittivity and Born charges with their ground state (4 atoms, 300 k-points, 2,025-point k-mesh for the density and further k-points of its own for the field's response): 2.5 min on 16 vCPUs (AMD EPYC).", "Together these used 96 vCPU-minutes."]}}